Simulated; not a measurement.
{"formula": "La4MgGa3", "space_group": "P4/mmm", "property": "relaxed structure and formation energy", "method": {"name": "r²SCAN", "program": "dft", "known_error": "On alloys and other crystals with few anions or none in our tests, it missed measured formation enthalpies by 0.05 eV per atom and volumes by 1.5% on average. Its competing phases and elements may have used any of our builds. Put on one zero, their energies agreed within 0.13 meV per atom in nine of ten, but about one magnetic run in fifty ended in another state."}, "notes": ["A learned potential took the relaxation's first steps, and DFT finished it. No distortion of lower symmetry was looked for, except any that an order of spins or orbitals brings, so the crystal may be unstable against one.", "The hull is built from a list of measured and predicted phases of these elements, in the same method. Most of those were relaxed by a learned potential and then loosely by DFT, which in a few left the potential's cell as it was.", "The states at the Fermi level are averaged over about 0.1 eV.", "A label such as Ga1 counts that element's sites, in the structure's order.", "The formation energy is relative to double hcp La, hcp Mg and α-Ga.", "Our list of phases has no other structure of this formula, so none was compared."], "structure": {"cell": {"a": 5.378, "c": 7.68}, "sites": [["La", "4i", 0, 0.5, 0.2599], ["Mg", "1a", 0, 0, 0], ["Ga", "1b", 0, 0, 0.5], ["Ga", "1c", 0.5, 0.5, 0], ["Ga", "1d", 0.5, 0.5, 0.5]], "relaxed_in": "r²SCAN", "before_relaxation": {"source": "a calculated one from the Alexandria database", "space_group": "P4/mmm", "cell": {"a": 5.373, "c": 7.675}, "sites": [["La", "4i", 0, 0.5, 0.2586], ["Mg", "1a", 0, 0, 0], ["Ga", "1b", 0, 0, 0.5], ["Ga", "1c", 0.5, 0.5, 0], ["Ga", "1d", 0.5, 0.5, 0.5]]}}, "values": {"formation_energy_eV_per_atom": -0.492, "energy_above_hull_meV_per_atom": 79, "cohesive_energy_eV_per_atom": 3.74, "band_gap_eV": 0.0, "states_at_fermi_level_per_eV_per_atom": 0.77, "unenhanced_sommerfeld_coefficient_mJ_per_K2_per_mol_of_atoms": 1.82, "density_g_per_cm3": 5.9, "volume_Å3_per_atom": 27.77, "magnetic_order": "none", "dimensions_of_bonding": 3, "is_polar": false, "nearest_neighbours_Å": {"La–Ga": 3.26, "La–Mg": 3.35}, "neighbours": {"La": "6 Ga (4 at 3.26 and 2 at 3.35 Å), 2 Mg at 3.35 Å and 6 La (1 at 3.69, 4 at 3.80 and 1 at 3.99 Å)", "Mg": "8 La at 3.35 Å", "Ga1": "8 La at 3.26 Å [cube]", "Ga2": "8 La at 3.35 Å", "Ga3": "8 La at 3.26 Å [cube]"}, "shortest_distances_of_other_pairs_Å": {"Mg–Ga": 3.8, "Ga–Ga": 3.8}, "lowest_mixture_of_other_formulas": [{"formula": "La5Ga3", "space_group": "P4/ncc", "share_of_atoms": 0.5, "formation_energy_eV_per_atom": -0.557, "structure_is_from": "the Materials Project"}, {"formula": "LaMgGa", "space_group": "P-62m", "share_of_atoms": 0.375, "formation_energy_eV_per_atom": -0.548, "structure_is_from": "the Materials Project"}, {"formula": "LaGa", "space_group": "Cmcm", "share_of_atoms": 0.125, "formation_energy_eV_per_atom": -0.69, "structure_is_from": "the Materials Project"}], "energy_above_that_mixture_meV_per_atom": 79}, "notes_on_the_results": {"notes": ["No lower state came from starting with parallel spins."]}, "run_times": {"relaxation_and_ground_state": ["The learned potential PET-MAD, first guess at the structure, which DFT may not use (8 atoms): 17 s on 4 vCPUs (AMD EPYC).", "r²SCAN single point, 5 runs (8 atoms): from 7 s (150 k-points, light settings) to 14 s (392 k-points) on 4 vCPUs (AMD EPYC), summing to 60 s.", "r²SCAN relaxation (8 atoms, 245 k-points, 4 steps): 11 s on 16 vCPUs (AMD EPYC).", "r²SCAN single point with band energies (8 atoms, 192 k-points, bands at 100 k-points): 19 s on 4 vCPUs (AMD EPYC).", "Together these used 9.3 vCPU-minutes."]}}